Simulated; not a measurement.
{"property": "XPS core-level shifts at a defect", "host": "anatase TiO₂", "formula": "TiO2", "space_group": "I4_1/amd", "defect": "vanadium (V, which isn't a vacancy) on a site of Ti", "symbol": "V_Ti(+1)", "charge": 1, "series": ["Core-level shifts of the host's atoms around a guest on a site of Ti in anatase TiO₂"], "method": "Every value is calculated by DFT, and not measured, in the plane-wave PAW program VASP 6.6.1. The cell has 162 sites, on a lattice from r²SCAN in our DFT code, with one mean-value k-point, a cutoff of 410 eV and the PAW files O, Ti_sv and V_sv. The start is the lowest state of this charge in an earlier search of many sites, shapes and spins, in r²SCAN and HSE06. Its relaxation is in the meta-GGA r²SCAN, as a closed shell. That state's bonds, charges and core levels are used to choose at most three atoms, within 5.5 Å of the defect. On that structure, r²SCAN, the screened hybrid HSE06 and the GGA PBEsol give each one's binding energy as the difference of two total energies (ΔSCF), without and with a whole core hole. Its electron leaves the cell, the valence electrons relax, and the atoms and the other core electrons are held. The hole has no spin, and there is no spin–orbit coupling. Such an energy holds a constant of the PAW file, so only its shift is given, from a reference in the same supercell. Our own code aligns each cell with the perfect one by its far atoms' core levels, and takes out the potential of a charged defect's images, as Kumagai and Oba's point charges (Phys. Rev. B 89, 195205) in the crystal's calculated static permittivity. Bader charges are from critic2, with the smooth valence density summed in the whole density's basins, so they can differ from all-electron ones. The warm-ups start from neutral atoms' density, which in a charged cell draws a harmless warning from VASP's mixer (BRMIX).", "definitions": "A positive shift is to a higher binding energy. It's that between two peaks of one sample, with one Fermi level, in the limit of few defects. A defect that moves the Fermi level also moves all the peaks together, which isn't counted. A charged defect's own potential is counted, with no screening by free carriers or by a nearby defect of the other sign. The initial-state part is from the Kohn–Sham core level in the ground state, and the screening part is the rest, which is negative where the electrons screen the hole better than at the reference. The final state is the one that an SCF with a closed shell reached, and there are no satellites, widths or intensities. Few atoms lie beside a dilute defect, so a shift doesn't show that its peak could be seen. A small v is a vacancy.", "lab_check": "This method missed its lab check, whose mark was a mean miss of 25%. On 36 shifts of a host's atom with one or two known bonds changed, r²SCAN's mean miss was 0.63 eV, or 56% of the measured shifts' mean size (59% in HSE06 and 52% in PBEsol). Of the 34 that were measured at 0.3 eV or more, it gave 33 the right sign and 1 almost no shift, but it gave the smaller shift of Si–H in silicon the wrong sign. All are lines of O, C, Si, Ge or As, so no metal's line was checked, and none was measured at a lone defect in a bulk crystal. They are of the same bond at a surface, at an interface or in a film, where its strain, screening and charge differ. Our shift was too large in 13 of the 14 where our defect was charged (mostly O–H), and too small in 15 of the 22 where it was neutral. On 6 shifts between two forms of a guest, mostly in heavily doped or implanted samples, r²SCAN's mean miss was 2.55 eV (89%), with every sign right. Most of that miss is from two shifts in SiO₂ between forms of opposite charge, which it made about 2.5 times too large.", "known_error": "In our tests in r²SCAN, a cell about twice as large moved 35 shifts at 16 charged defects by a mean 0.02 eV (1.5% of their mean size) and at most 0.08, and 12 shifts at 6 neutral ones by a mean 0.04 eV (6%) and at most 0.15, at a deep defect in silicon. A cutoff of 600 eV with harder PAW files for the light elements moved 20 shifts by a mean 0.01 eV (0.7%). Like atoms' core levels in the perfect cells differ by up to 0.04 eV, and mostly by under 0.01, so a shift of under 0.1 eV means little. Searching 47 defects again, with three times the random moves, found a state that was over 0.1 eV lower at 5 of their 154 stable charges (3%), all in oxides.", "notes": ["V's own line isn't given, as this defect is the reference for V's other forms in this crystal."], "lines": [{"line": "O 1s", "atom": "O2", "which": "the O whose bonds the defect changes most, or one of several such, which is on or near a site of its own, 1.8 Å from the nearest part of the defect", "neighbours_in_r²SCAN": "1 V at 1.79 Å and 2 Ti at 2.04 to 2.09 Å", "Bader_charge_in_r²SCAN_e": -1.07, "against": "the line of O in the perfect crystal", "shift_eV": {"r²SCAN": 0.24, "HSE06": 0.28, "PBEsol": 0.21}, "agreement_between_methods": "The three methods agree on the sign. They span 0.07 eV, or 29% of their mean size.", "parts_in_r²SCAN_eV": {"initial_state": 0.53, "screening": -0.29}, "alignment_and_images_included_in_r²SCAN_eV": 0.04, "reference_sites_in_r²SCAN": [{"neighbours": "3 Ti at 1.93 to 1.99 Å", "Bader_charge_e": -1.16}]}, {"line": "Ti 2p", "atom": "Ti8", "which": "of the Ti at and around the defect, the one with the largest initial-state shift, which is on or near a site of its own, 3.0 Å from the nearest part of the defect", "neighbours_in_r²SCAN": "6 O at 1.91 to 2.09 Å", "Bader_charge_in_r²SCAN_e": 2.33, "against": "the line of Ti in the perfect crystal", "shift_eV": {"r²SCAN": 0.09, "HSE06": 0.1, "PBEsol": 0.07}, "agreement_between_methods": "The three methods agree that it's within 0.1 eV of zero. They span 0.03 eV.", "parts_in_r²SCAN_eV": {"initial_state": 0.12, "screening": -0.03}, "alignment_and_images_included_in_r²SCAN_eV": 0.04, "reference_sites_in_r²SCAN": [{"neighbours": "6 O at 1.93 to 1.99 Å", "Bader_charge_e": 2.33}]}], "structure_in_r²SCAN": {"shape": "One V lies on a 6-fold site of Ti, with 6 O at 1.79 to 1.93 Å.", "largest_force_eV_per_Å": 0.03, "triplet_above_the_closed_shell_at_this_structure_and_k_point_eV": 2.28, "nearest_and_most_shifted_atoms": {"columns": "atom, x, y and z (Å from the defect's middle), Bader charge (e), and initial-state shift (eV; O 1s and Ti 2p) from its own site in the perfect crystal, or for one of the defect's own atoms from its reference", "rows": ["V1 0.000 0.000 0.000 +2.34 –", "O2 -0.054 -1.761 -0.339 -1.07 +0.53", "O3 1.771 0.069 0.345 -1.08 +0.48", "O4 -0.063 0.043 -1.905 -1.10 +0.37", "O5 -0.033 0.072 1.910 -1.11 +0.36", "O6 -1.877 0.069 0.384 -1.12 +0.20", "O7 -0.056 1.894 -0.383 -1.12 +0.17", "Ti8 -0.060 -1.843 -2.425 +2.33 +0.12", "Ti9 1.853 0.076 2.422 +2.33 +0.11", "Ti10 -1.943 0.074 2.384 +2.33 +0.08", "Ti11 -0.060 1.955 -2.378 +2.33 +0.08", "Ti12 -0.049 -3.770 0.025 +2.33 +0.10", "Ti13 3.776 0.065 -0.021 +2.33 +0.10", "O14 1.835 -1.806 -2.794 -1.16 +0.07", "O15 1.822 -1.820 2.797 -1.16 +0.07", "Ti16 -3.805 0.065 -0.013 +2.33 +0.11", "O17 -0.048 -3.691 -1.947 -1.16 +0.16", "O18 3.704 0.063 1.951 -1.16 +0.16"]}, "primitive_cell_Å": ["-3.7775 0.0000 0.0000", "0.0000 -3.7775 0.0000", "1.8888 1.8888 4.7904"], "supercell_matrix": [[2, -1, 2], [1, -2, -2], [4, 1, 1]], "nearest_image_Å": 12.8}, "run_times": ["r²SCAN relaxation in VASP, with core levels and a triplet's single point (162 atoms): 1,689 s on 16 vCPUs (AMD EPYC).", "r²SCAN relaxation of the perfect cell in VASP, with core levels and Bader charges (162 atoms): 393 s on 16 vCPUs (AMD EPYC).", "r²SCAN single point in VASP, and its Bader charges in critic2, 2 runs (162 atoms): 346 to 920 s each on 16 vCPUs (AMD EPYC).", "r²SCAN single points without a core hole and with each, in VASP, from a semilocal warm-up, 3 runs (162 atoms): 614 to 1,256 s each on 16 vCPUs (AMD EPYC, Intel Xeon).", "HSE06 single point without a core hole, in VASP, from a semilocal warm-up, 2 runs (162 atoms): 1,443 to 2,627 s each on 16 vCPUs (AMD EPYC, Intel Xeon).", "HSE06 single point with a core hole, in VASP, from a semilocal warm-up, 4 runs (162 atoms): 1,610 to 3,857 s each on 16 vCPUs (AMD EPYC, Intel Xeon).", "PBEsol single points without a core hole and with each, in VASP, from a semilocal warm-up, 3 runs (162 atoms): 368 to 1,302 s each on 16 vCPUs (AMD EPYC).", "PBEsol single point without a core hole, in VASP, from a semilocal warm-up (162 atoms): 159 s on 16 vCPUs (AMD EPYC)."]}